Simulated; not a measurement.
{"formula": "SrMn2Sb2", "space_group": "P-3m1", "property": "band gap and magnetic moments under pressure", "method": {"name": "r²SCAN+rVV10, from cells of slightly less and more volume with the shape and atoms relaxed, at 0 K", "program": "dft", "known_error": "In our tests of r²SCAN on nine mostly stiff crystals without moments, the gap's dE/d ln V was on average 1.0 eV from the measured one and its dE/dP 7 meV per GPa, though a soft crystal's error per GPa can be many times that, and those tests say nothing of a magnet's slopes."}, "notes": ["The slopes leave out spin–orbit coupling, which can change them.", "The remaining notes are on the crystal's structure and ground state.", "Without a U, the gap in r²SCAN+rVV10 of a compound with moments on an open d shell can be several times too narrow.", "With spin–orbit coupling a gap in r²SCAN+rVV10 is usually too narrow, so it needn't be nearer the real one than the gap without.", "r²SCAN+rVV10 can choose the wrong magnetic order, or give one to a crystal that really has none."], "values": {"gap_slope_with_pressure_meV_per_GPa": -48.6, "gap_slope_with_log_volume_eV": 2.25, "least_direct_gap_slope_with_log_volume_eV": 1.84, "log_moment_slope_with_log_volume": 0.21, "hydrostatic_bulk_modulus_GPa": 46.3}, "structure": {"cell": {"a": 4.563, "c": 7.708}, "sites": [["Sr", "1a", 0, 0, 0], ["Mn", "2d", "1/3", "2/3", 0.3828], ["Sb", "2d", "1/3", "2/3", 0.7342]], "relaxed_in": "r²SCAN+rVV10", "starting_structure": "a calculated one from the Materials Project"}, "ground_state": {"method": "r²SCAN+rVV10", "program": "dft", "energy_above_hull_meV_per_atom": 0, "band_gap_eV": 0.38, "band_gap_with_spin_orbit_eV": 0.26, "magnetic_order": "antiferromagnetic"}, "notes_on_the_results": {"notes": ["With 1% less and more volume (steps of 0.01 in ln V), and the shape and atoms relaxed, in the same magnetic order, the pressure changes by +0.47 and −0.45 GPa, which is a bulk modulus of 46.3 GPa. Each 1% of volume changes a by 0.33% and c by 0.34%.", "The r²SCAN+rVV10 gap changes by −23 meV when squeezed and by +22 meV when stretched, so dE/d ln V is 2.25 eV and dE/dP is −48.6 meV per GPa.", "The least direct gap changes by −19 meV when squeezed and by +18 meV when stretched, so its dE/d ln V is 1.84 eV and its dE/dP is −39.8 meV per GPa.", "The integral of the spin density's size, which is 1.89 μB per atom, changes by −0.22% when squeezed and by +0.21% when stretched, so d ln m/d ln V is 0.21."]}, "run_times": {"this_property": ["r²SCAN+rVV10 relaxation in a fixed cell, 5 runs (5 atoms, 320 k-points, spin-polarised): from 8 s (1 step) to 24 s (3 steps) on 16 vCPUs (AMD EPYC), summing to 73 s.", "r²SCAN+rVV10 single point with band energies, 3 runs (5 atoms, 320 k-points, bands at 47 k-points, spin-polarised): 36 to 44 s each on 4 vCPUs (AMD EPYC), summing to 2.0 min.", "Together these used 27 vCPU-minutes."]}}